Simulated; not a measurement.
{"formula": "HoFeTeO6", "space_group": "P-31c", "property": "effective masses", "method": {"name": "r²SCAN+U without spin–orbit coupling or phonons, as the bare bands' conductivity masses, averaged over each edge's carriers at 300 K", "program": "Our DFT code and BoltzTraP2 26.3.1"}, "notes": ["A carrier's mass is the harmonic mean over directions.", "The distance to the next band is the least at one k-point, among the states within 0.1 eV of the edge.", "The masses are averaged over magnetic domains.", "Real 4f levels, which are left out, can lie within the gap, and then take the place of a band edge.", "The moments are held in their order, which a real crystal may have lost at 300 K. Another order, even of nearly the same energy, can halve or double a heavy mass.", "Values are capped at 50 mₑ. A heavier mass is only rough, and the interpolation's noise can make it far too light.", "These masses can depend strongly on the U, and with the same U two codes differed by a quarter in one of our tests. Real carriers in such a crystal may hop as small polarons, which are left out.", "The remaining notes are on the crystal's structure and ground state.", "Ho is calculated as trivalent, with its 4f electrons held in the core, so their moment and levels are left out. Its PAW file is pslibrary's, regenerated with an added f projector that was set by agreement with VASP.", "In our tests on oxides, the gap in r²SCAN with a U missed measured ones by 0.5 eV on average, and was about as often too wide as too narrow.", "The ground state's values with spin–orbit coupling are our DFT code's without it, plus the changes that VASP finds in r²SCAN+U, since our DFT code can't add it with our PAW files that hold 4f electrons in the core.", "r²SCAN+U can choose the wrong magnetic order, or give one to a crystal that really has none."], "caution": "Some of these results are doubtful; see the notes after them.", "structure": {"cell": {"a": 5.156, "c": 9.635}, "sites": [["Ho", "2b", 0, 0, 0], ["Fe", "2c", "1/3", "2/3", 0.25], ["Te", "2d", "2/3", "1/3", 0.25], ["O", "12i", 0.0147, 0.3665, 0.6386]], "relaxed_in": "r²SCAN+U (U = 2.5 eV on Fe)", "starting_structure": "a guess, made by putting other elements into another crystal's structure, and relaxing or resizing it with learned potentials"}, "values": {"electron_mass_mₑ": 22, "electron_masses_by_direction_mₑ": {"in the ab plane": 16, "along c": "over 50"}, "electron_density_of_states_mass_mₑ": 16, "effective_density_of_conduction_states_at_300_K_per_cm3": 1.6e+21, "distance_to_the_next_conduction_band_of_its_spin_eV": 0.0, "hole_mass_mₑ": 8.6, "hole_masses_by_direction_mₑ": {"in the ab plane": 7.0, "along c": 16}, "hole_density_of_states_mass_mₑ": 13, "effective_density_of_valence_states_at_300_K_per_cm3": 1.1e+21, "distance_to_the_next_valence_band_of_its_spin_eV": 0.0}, "ground_state": {"method": "r²SCAN+U", "program": "our DFT code", "energy_above_hull_meV_per_atom": 3, "magnetic_order_without_4f_moments": "antiferromagnetic"}, "notes_on_the_results": {"notes": ["Electrons: 15.6 mₑ in the ab plane and 94 along c, with a harmonic mean of 21.6. Their density-of-states mass, with all bands and valleys, is 16.0 mₑ. At the edge's own wavevector, the next band of its spin lies 0.02 eV higher. Among the states within 0.1 eV of the edge, that vertical distance falls to zero.", "The magnetic cell is twice as large as the crystal's primitive cell. That folds the bands, so the next band can be the same one, brought from another wavevector."], "on_the_method": {"known_error": "We have no test on magnets or on bands as narrow as its electrons' and holes', whose masses depend strongly on the functional and the U, and whose real carriers often hop as small polarons."}}, "run_times": {"this_property": ["Our DFT code, r²SCAN+U single point with band energies, 6 runs (36 atoms, 128 k-points, spin-polarised): from 79 s (bands at 46 k-points) to 5.7 min (bands at 320 k-points) on 16 vCPUs, summing to 18 min.", "BoltzTraP2, band interpolation and Boltzmann transport (36 atoms, 20 bands, 308 irreducible k-points): 10 s on 4 vCPUs (Intel Xeon).", "Together these used 4.8 vCPU-hours."]}}